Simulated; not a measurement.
{"formula": "La4GeS3", "space_group": "I4/mmm", "property": "optical response and colour of a metal", "method": {"name": "r²SCAN+rVV10", "program": "dft", "known_error": "In our tests on 21 metals, its reflectance near 633 nm missed the measured one by 4 percentage points in the median, but by 19 to 28 in copper, TiN and AuAl₂, and in an earlier test by 38 in VN."}, "notes": ["The spectrum is that of independent particles, without local fields or spin–orbit coupling. The free electrons' damping isn't calculated, but taken as 0.1 eV. The transitions between bands are smeared by 0.1 eV, and their lifetimes, which would smooth peaks and dips, are left out.", "A reflectance is a flat surface's at normal incidence, and the colour is that of its mirror reflection in daylight. They and ε are means over polarisations. The film is free-standing and has that mean ε, and the sunlight is AM1.5G. The sphere is far smaller than the wavelength, and a value for a range is a mean over photon energy.", "r²SCAN+rVV10 misplaces the f levels of La, so the transitions from or to them are unreliable.", "The lowest plasmon is taken as the first energy at which ε₁ rises through zero with an ε₂ under 2, or under 5 if that zero is sharp. The strongest peak of energy loss can lie far higher. Over 8 eV ε₁ often grazes zero, so the plasmon can be many eV wide, and another zero could have counted. Its energy hasn't been tested against measurement."], "caution": "The crystal's structure or ground state is in some doubt; see the notes after the results.", "structure": {"cell": {"a": 5.969, "c": 11.965}, "sites": [["La", "4c", 0, 0.5, 0], ["La", "4e", 0, 0, 0.2512], ["Ge", "2a", 0, 0, 0], ["S", "2b", 0, 0, 0.5], ["S", "4d", 0, 0.5, 0.25]], "relaxed_in": "r²SCAN+rVV10", "starting_structure": "a calculated one, made by putting other elements into a structure from the Materials Project or the Crystallography Open Database and relaxing it with the learned potential PET-OMat"}, "values": {"unscreened_plasma_energy_of_free_electrons_eV": 3.86, "least_unscreened_plasma_energy_over_polarisations_eV": 3.63, "polarisation_of_plasmon_and_onset": "none, as they are those of the mean ε", "lowest_plasmon_eV": 12.27, "interband_onset_eV": null, "reflectance_percent": {"450 nm": 27, "550 nm": 27, "633 nm": 31, "650 nm": 31}, "permittivity_at_633_nm": {"ε1": 1.9, "ε2": 6.8}, "interband_ε2": {"0.5 eV": 14, "0.75 eV": 8.5, "1 eV": 4.2, "1.25 eV": 5.8, "1.5 eV": 6.3, "2 eV": 6.4, "3 eV": 5.6, "5 eV": 4.5}, "colour_CIELAB": {"L*": 59, "a*": 4, "b*": 1, "C*": 4}, "sunlight_absorbed_by_an_opaque_piece_percent": 60, "daylight_through_a_10_nm_film_percent": 56, "width_of_hyperbolic_range_eV": 0.0, "absorption_of_a_small_sphere_in_water_um2_per_um3": {"400 to 700 nm": 21, "700 to 1350 nm": 16}, "mean_interband_ε2_from_800_to_2500_nm": 7.1}, "ground_state": {"method": "r²SCAN+rVV10", "program": "dft", "energy_above_hull_meV_per_atom": 0, "magnetic_order": "none"}, "notes_on_the_results": {"notes": ["The free electrons' plasma energy is 3.86 eV (4.0 across c and 3.6 along c). The mean ε₁ first rises through zero at 1.41 eV, but with an ε₂ of 6.9 that is too damped to count as a plasmon. The lowest zero that is sharp, or has little loss, is the plasmon at 12.27 eV.", "Up to 8 eV, the mean ε₂ of the transitions between bands has local peaks of 6.9 at 1.8 eV and 9.6 at 5.7 eV. It is already over 1 at 0.3 eV, the lowest energy that is looked at, so no onset is given. A clear window, in which it stays under 1 just above the plasmon, is looked for only where the plasmon lies under 5 eV.", "At 633 nm, depending on the polarisation, it reflects 34% across c and 26% along c, a contrast of 8 points.", "Between 0.5 and 5 eV, a small sphere of it in water absorbs with its most prominent peak at 4.15 eV, where its cross-section for each volume is 30 μm² per μm³ and ε is 1.6 + 5.4i for the polarisation that absorbs most. The sphere's plasmon needs ε₁ near −3.5 and a small ε₂.", "From 7.58 eV to 7.83 eV, ε₁ is negative for one polarisation and positive for another, and that is the widest of several such stretches. But to count as hyperbolic it has to be larger in size than ε₂ in both, and no such range is 0.05 eV wide. Within that stretch it comes nearest at 7.79 eV, where ε is 0.44 + 6.7i across c and −0.33 + 5.9i along c.", "The remaining notes are on the crystal's structure and ground state.", "Learned potentials relaxed some other structures of this formula and put them higher, and DFT didn't calculate them, so one may still be lower."]}, "run_times": {"this_property": ["r²SCAN+rVV10 single point with independent-particle optics (8 atoms, 288 k-points, 107 empty bands): 52 min on 4 vCPUs (AMD EPYC)."]}}